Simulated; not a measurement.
{"material": "amorphous SiO₂/largely crystalline HfO₂ with an oxide layer of Ca, at 3.6×10¹⁴ cations/cm²", "family": "thinner and thicker dipole layers between amorphous silica and largely crystalline hafnia", "design": {"dopant": "Ca", "codopant": null, "share": 50, "cations": 4}, "added_cations_1e14_per_cm2": {"Ca": 3.63}, "method": "Learned potentials made this structure. NEP89 quenched the two films, and PET-MAD relaxed them, and then, with every mass set to 25 u, melted the middle of the stack at 5000 K, held it at 3200 K for 4.5 ps, cooled it to 1400 K in 9 ps and then to 100 K, and relaxed it. r²SCAN at 500 eV (PAW, Γ point, dipole correction) then relaxed it for up to 12 steps, towards 0.12 eV/Å. Atoms tagged 0 stayed where the potentials put them, and those tagged 2 moved as one body. The undoped stacks' and crystalline oxides' values were calculated beforehand in the DFT code, with the same PAW files. A threshold shift is the vacuum step of a blank, which is the same stack with a layer of HfO₂, less this stack's. The blank's layer has as many cations as this one. What HSE06 adds to the blank is taken from a blank with eight. No cell was tested for whether bonds still join the silica to the hafnia.", "check_against_measurements": "At this dose the method failed its check. With La, Al and Y, mean shifts from the blank were 0.165 V off, where predicting no shift gives 0.166, though the three came out in the measured order. From the stack with no layer, which wasn't the check's zero, they were 0.05 V off. The measured values were interpolated or scaled from other doses, and the other elements and quantities are unchecked at this one. No measured shift was compared for Ca.", "limits": "There is no silicon channel, gate metal or fixed charge, and the layer was put at the interface by hand. The potentials have no explicit long-range electrostatics. PET-MAD's energies favour large dipoles more than r²SCAN's do, so it probably exaggerates differences between layers. The slab's free faces can set its gap. The melt's height is fixed by an assumed volume for each oxide, which the added thickness mostly repeats.", "note": "This is one small glass. Its step scatters from glass to glass by 0.6 to 1.2 V, depending on the layer, so only the mean of many is a prediction. A state's shares are as the DFT code divides it among the atoms, and another division would give other shares.", "zero_of_the_shifts": "The blank only adds HfO₂ to HfO₂, which should shift nothing, yet its vacuum step lies 0.21 ± 0.05 V from that of the stack with no layer, for an unknown cause. So the zero of these shifts is unsure by about that much, and those from the blank were mostly more negative than the measured ones.", "threshold_shift_of_all_cells_V": {"mean": -0.455, "standard_error": 0.08, "cells": 128, "mean_from_the_stack_with_no_layer": -0.241}, "r2SCAN": {"vacuum_step_hafnia_less_silica_eV": -2.053, "slab_gap_eV": 3.432, "highest_filled_state_shares": {"Si": 0.04, "O": 0.94, "Hf": 0.0, "Ca": 0.02}, "lowest_empty_state_shares": {"Si": 0.0, "O": 0.4, "Hf": 0.59, "Ca": 0.0}, "threshold_shift_V": 0.609, "largest_force_left_eV_per_angstrom": 0.435, "dopants": {"Ca": {"effective_coordination_number": 4.07, "oxygen_bond_angstrom": 2.323, "share_of_its_oxygens_on_Si": 0.69, "share_of_its_oxygens_on_Hf": 0.62}}, "Si_O_Si_bridges": 41, "oxygens_on_one_Si": 14, "O_O_bonds": 0}, "structure_from_the_learned_potentials": {"cell_angstrom": [10.5, 10.5, 28.0], "elements": "Si O O O O O O Si O Si O O Si O Si Si O O O O O O O Si O Si Si Si O Si O O Si O Si O O O Si Si O O O O O O Si Si O O O O O O Si Si O O O O O Si Si O O O O Si O Si O Si Hf O O Hf O O Hf Hf Hf O O Hf O O Hf O O O O O O Hf Hf O O Hf O O O O O O O O Hf O O Hf O O Hf Hf O O Hf O O O O O O Hf O Hf O O O Hf O O O Hf Hf Hf Hf O O O O O Hf Hf Ca O O Ca Ca O Ca O", "tags": "11101010101011101001100101010110001111101001011000011100110100110100000121111222111222112121221211121112111222122122121122212111121221212121222211111111", "positions_angstrom": [[8.922, 5.163, 11.645], [2.631, 10.213, 11.491], [8.486, 0.516, 13.45], [4.388, 4.452, 6.319], [2.494, 7.432, 11.769], [7.135, 4.186, 6.252], [1.596, 2.3, 11.97], [8.097, 5.47, 6.627], [6.379, 1.305, 10.033], [2.338, 1.19, 6.063], [3.396, 0.646, 15.003], [5.652, 2.505, 7.696], [5.251, 7.289, 9.849], [6.78, 6.722, 10.103], [8.698, 5.075, 14.472], [0.326, 8.301, 8.688], [7.692, 8.835, 11.592], [5.387, 7.601, 8.296], [7.51, 8.94, 7.23], [5.902, 0.901, 14.123], [2.129, 4.836, 11.301], [2.685, 3.723, 8.031], [7.8, 0.941, 7.82], [1.09, 3.586, 11.081], [9.202, 10.196, 5.674], [4.478, 1.59, 14.236], [0.176, 9.542, 6.006], [0.318, 8.609, 15.83], [9.549, 5.746, 5.926], [2.869, 1.336, 11.539], [9.461, 6.697, 11.629], [5.148, 8.707, 6.034], [6.307, 1.23, 8.468], [0.181, 9.492, 7.62], [2.788, 8.737, 10.78], [3.875, 5.652, 13.092], [9.622, 8.374, 9.731], [4.298, 6.061, 10.375], [7.29, 5.362, 9.324], [5.132, 10.328, 6.291], [8.024, 5.02, 12.992], [1.743, 5.409, 6.091], [5.978, 4.854, 8.532], [10.2, 4.15, 11.67], [0.517, 6.892, 7.898], [3.216, 1.786, 9.988], [3.289, 5.961, 11.629], [0.481, 6.482, 6.324], [0.49, 7.967, 5.538], [2.345, 2.781, 5.605], [3.814, 0.568, 5.745], [10.217, 9.298, 12.17], [1.76, 8.582, 9.525], [0.479, 0.892, 13.969], [2.765, 4.144, 6.461], [6.256, 7.944, 6.966], [7.958, 4.534, 10.521], [4.425, 8.586, 10.469], [8.501, 5.274, 8.202], [3.999, 1.724, 12.641], [6.557, 0.323, 5.628], [7.849, 10.387, 6.559], [9.891, 10.277, 13.446], [9.841, 9.191, 14.723], [1.267, 0.123, 5.434], [0.96, 2.95, 9.596], [5.297, 0.058, 7.916], [2.272, 2.344, 8.776], [1.971, 1.234, 7.647], [5.749, 4.013, 7.142], [7.004, 6.656, 6.347], [9.142, 8.324, 11.303], [9.901, 2.065, 22.131], [1.878, 2.081, 16.766], [7.002, 3.86, 18.933], [0.479, 5.326, 18.499], [9.719, 0.496, 18.546], [3.504, 3.814, 22.558], [2.061, 7.312, 21.036], [4.652, 5.562, 22.124], [3.108, 3.824, 16.59], [7.799, 4.01, 15.267], [4.58, 0.568, 17.943], [9.9, 5.564, 22.14], [5.901, 5.563, 20.539], [5.943, 0.312, 22.505], [0.459, 2.105, 18.383], [1.817, 3.742, 18.889], [8.752, 7.315, 22.567], [8.505, 6.582, 15.042], [8.755, 0.321, 22.566], [1.719, 5.34, 16.925], [8.753, 3.813, 22.561], [4.65, 9.06, 22.13], [0.291, 9.438, 18.571], [0.651, 9.058, 20.555], [7.18, 2.093, 17.008], [8.27, 3.8, 17.258], [6.754, 5.548, 16.917], [0.694, 3.816, 22.504], [7.081, 7.394, 18.848], [4.454, 7.147, 18.596], [9.746, 3.652, 18.798], [3.179, 9.061, 20.742], [9.297, 5.696, 17.506], [3.829, 8.884, 16.923], [2.94, 7.106, 17.162], [8.431, 2.065, 20.742], [0.695, 0.314, 22.504], [7.317, 7.314, 21.033], [9.895, 2.585, 16.536], [3.503, 7.312, 22.557], [9.902, 9.064, 22.142], [5.522, 5.429, 18.428], [8.43, 9.066, 20.755], [3.175, 5.563, 20.741], [0.565, 2.635, 14.915], [0.658, 2.063, 20.549], [4.558, 3.618, 18.099], [6.847, 0.184, 18.976], [0.649, 5.567, 20.553], [3.182, 2.061, 20.748], [5.944, 3.819, 22.505], [5.913, 1.969, 18.471], [3.504, 0.31, 22.561], [5.667, 9.052, 18.332], [1.841, 0.291, 18.854], [4.552, 2.979, 15.169], [4.15, 5.649, 16.393], [7.318, 0.315, 21.038], [1.552, 7.317, 18.732], [8.429, 5.566, 20.752], [5.943, 7.309, 22.5], [7.984, 7.198, 16.907], [7.314, 3.816, 21.033], [2.962, 0.215, 16.836], [4.65, 2.062, 22.137], [1.126, 9.777, 16.655], [5.904, 2.069, 20.554], [10.222, 4.506, 14.414], [0.694, 7.315, 22.514], [5.904, 9.058, 20.548], [2.066, 3.812, 21.032], [2.067, 0.311, 21.034], [5.563, 4.91, 14.523], [6.807, 8.875, 16.7], [9.806, 8.264, 17.119], [1.616, 5.803, 13.995], [6.746, 0.301, 11.927], [2.152, 3.762, 14.781], [7.509, 0.39, 15.486], [1.468, 7.542, 15.506]]}, "structure_after_r2SCAN": {"cell_angstrom": [10.5, 10.5, 28.0], "elements": "Si O O O O O O Si O Si O O Si O Si Si O O O O O O O Si O Si Si Si O Si O O Si O Si O O O Si Si O O O O O O Si Si O O O O O O Si Si O O O O O Si Si O O O O Si O Si O Si Hf O O Hf O O Hf Hf Hf O O Hf O O Hf O O O O O O Hf Hf O O Hf O O O O O O O O Hf O O Hf O O Hf Hf O O Hf O O O O O O Hf O Hf O O O Hf O O O Hf Hf Hf Hf O O O O O Hf Hf Ca O O Ca Ca O Ca O", "tags": "11101010101011101001100101010110001111101001011000011100110100110100000121111222111222112121221211121112111222122122121122212111121221212121222211111111", "positions_angstrom": [[8.844, 4.911, 11.625], [2.57, 10.065, 11.441], [9.206, 0.533, 13.592], [4.388, 4.452, 6.319], [2.472, 7.265, 11.705], [7.135, 4.186, 6.252], [1.488, 2.066, 11.936], [8.097, 5.47, 6.627], [6.404, 1.293, 10.036], [2.338, 1.19, 6.063], [3.685, -0.073, 14.882], [5.652, 2.505, 7.696], [5.224, 7.181, 9.836], [6.781, 6.679, 10.124], [8.46, 4.333, 14.389], [0.326, 8.301, 8.688], [7.876, 8.872, 11.747], [5.387, 7.601, 8.296], [7.51, 8.94, 7.23], [6.061, 0.564, 13.911], [2.106, 4.632, 11.285], [2.685, 3.723, 8.031], [7.8, 0.941, 7.82], [1.056, 3.402, 11.051], [9.202, 10.196, 5.674], [4.562, 1.078, 14.138], [0.176, 9.542, 6.006], [-0.043, 7.744, 15.666], [9.549, 5.746, 5.926], [2.835, 1.161, 11.508], [9.281, 6.467, 11.649], [5.148, 8.707, 6.034], [6.307, 1.23, 8.468], [0.181, 9.492, 7.62], [2.767, 8.592, 10.761], [3.722, 5.358, 13.111], [9.612, 8.236, 9.737], [4.321, 5.927, 10.424], [7.295, 5.338, 9.31], [5.132, 10.328, 6.291], [7.912, 4.496, 12.872], [1.743, 5.409, 6.091], [5.978, 4.854, 8.532], [10.198, 3.999, 11.681], [0.517, 6.892, 7.898], [3.185, 1.757, 10.006], [3.247, 5.8, 11.64], [0.481, 6.482, 6.324], [0.49, 7.967, 5.538], [2.345, 2.781, 5.605], [3.814, 0.568, 5.745], [10.426, 8.866, 12.156], [1.749, 8.526, 9.5], [1.009, -0.117, 14.197], [2.765, 4.144, 6.461], [6.256, 7.944, 6.966], [7.941, 4.383, 10.418], [4.389, 8.459, 10.453], [8.501, 5.274, 8.202], [3.958, 1.443, 12.633], [6.557, 0.323, 5.628], [7.849, 10.387, 6.559], [10.21, 9.714, 13.506], [9.583, 8.603, 14.604], [1.267, 0.123, 5.434], [0.905, 2.858, 9.548], [5.297, 0.058, 7.916], [2.272, 2.344, 8.776], [1.971, 1.234, 7.647], [5.749, 4.013, 7.142], [7.004, 6.656, 6.347], [9.182, 8.101, 11.311], [9.4, 1.139, 21.987], [1.597, 1.18, 16.631], [6.578, 2.978, 18.774], [0.089, 4.414, 18.354], [9.321, -0.43, 18.279], [3.002, 2.888, 22.414], [1.56, 6.386, 20.892], [4.151, 4.636, 21.98], [2.771, 2.964, 16.426], [7.517, 3.241, 15.089], [4.098, -0.302, 17.804], [9.398, 4.638, 21.996], [5.4, 4.637, 20.395], [5.442, -0.614, 22.361], [0.094, 1.162, 18.198], [1.37, 2.817, 18.772], [8.251, 6.389, 22.422], [8.192, 5.817, 15.003], [8.254, -0.605, 22.422], [1.373, 4.463, 16.809], [8.252, 2.887, 22.417], [4.149, 8.134, 21.986], [-0.057, 8.539, 18.412], [0.15, 8.132, 20.41], [6.768, 1.242, 16.858], [7.874, 2.93, 17.11], [6.362, 4.691, 16.75], [0.193, 2.89, 22.36], [6.59, 6.448, 18.716], [3.975, 6.296, 18.49], [9.343, 2.715, 18.569], [2.678, 8.135, 20.598], [8.882, 4.854, 17.459], [3.51, 8.001, 16.69], [2.526, 6.276, 17.042], [7.93, 1.14, 20.598], [0.194, -0.612, 22.36], [6.816, 6.388, 20.889], [9.532, 1.615, 16.331], [3.002, 6.386, 22.413], [9.401, 8.138, 21.998], [5.101, 4.59, 18.268], [7.929, 8.14, 20.611], [2.674, 4.637, 20.597], [0.191, 1.733, 14.71], [0.157, 1.137, 20.405], [4.145, 2.751, 17.993], [6.378, -0.7, 18.83], [0.148, 4.641, 20.409], [2.681, 1.135, 20.604], [5.443, 2.893, 22.361], [5.464, 1.09, 18.314], [3.003, -0.616, 22.417], [5.212, 8.203, 18.146], [1.4, -0.599, 18.741], [4.402, 2.404, 15.113], [3.784, 4.84, 16.336], [6.816, -0.61, 20.894], [1.104, 6.417, 18.603], [7.928, 4.64, 20.608], [5.442, 6.383, 22.356], [7.595, 6.362, 16.84], [6.813, 2.89, 20.889], [2.692, -0.629, 16.42], [4.149, 1.137, 21.993], [0.902, 8.771, 16.541], [5.403, 1.143, 20.41], [9.955, 3.728, 14.376], [0.192, 6.389, 22.37], [5.403, 8.133, 20.404], [1.564, 2.886, 20.888], [1.566, -0.614, 20.89], [5.308, 4.401, 14.548], [6.448, 8.036, 16.601], [9.413, 7.44, 16.916], [1.392, 4.891, 13.83], [7.114, 0.412, 11.846], [1.828, 2.857, 14.652], [7.567, -0.209, 15.347], [1.024, 6.623, 15.265]]}, "run_times": ["melt and quench of 2 cells with the learned potential PET-MAD, 64 runs (152 atoms): 1,801 to 5,402 s each on 4 vCPUs (AMD EPYC, Intel Xeon).", "r²SCAN relaxation, 128 runs (152 atoms): 85 to 883 s each on 16 vCPUs (AMD EPYC, Intel Xeon).", "HSE06 single point, 4 runs (152 atoms): 352 to 643 s each on 16 vCPUs (AMD EPYC, Intel Xeon)."]}